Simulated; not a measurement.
{"formula": "TiIr4Ga3", "space_group": "Pmma", "property": "optical response and colour of a metal", "method": {"name": "r²SCAN", "program": "dft", "known_error": "In our tests on 21 metals, its reflectance near 633 nm missed the measured one by 4 percentage points in the median, but by 19 to 28 in copper, TiN and AuAl₂, and in an earlier test by 38 in VN."}, "notes": ["The spectrum is that of independent particles, without local fields or spin–orbit coupling. The free electrons' damping isn't calculated, but taken as 0.1 eV. The transitions between bands are smeared by 0.1 eV, and their lifetimes, which would smooth peaks and dips, are left out.", "A reflectance is a flat surface's at normal incidence, and the colour is that of its mirror reflection in daylight. They and ε are means over polarisations. The film is free-standing and has that mean ε, and the sunlight is AM1.5G. The sphere is far smaller than the wavelength, and a value for a range is a mean over photon energy. The dip is the lowest clear local minimum from 390 to 750 nm, and its place is only rough.", "The lowest plasmon is taken as the first energy at which ε₁ rises through zero with an ε₂ under 2, or under 5 if that zero is sharp. The strongest peak of energy loss can lie far higher. Over 8 eV ε₁ often grazes zero, so the plasmon can be many eV wide, and another zero could have counted. Its energy hasn't been tested against measurement."], "caution": "The crystal's structure or ground state is in some doubt; see the notes after the results.", "structure": {"cell": {"a": 8.758, "b": 5.835, "c": 4.422}, "sites": [["Ti", "2a", 0, 0, 0], ["Ir", "4h", 0, 0.2526, 0.5], ["Ir", "4k", 0.25, 0.2545, 0.0571], ["Ga", "2b", 0, 0.5, 0], ["Ga", "2e", 0.25, 0, 0.5511], ["Ga", "2f", 0.25, 0.5, 0.5485]], "relaxed_in": "r²SCAN", "starting_structure": "a calculated one from the Alexandria database"}, "values": {"unscreened_plasma_energy_of_free_electrons_eV": 3.12, "least_unscreened_plasma_energy_over_polarisations_eV": 1.42, "polarisation_of_plasmon_and_onset": "along a", "lowest_plasmon_eV": 19.81, "interband_onset_eV": null, "reflectance_percent": {"450 nm": 46, "550 nm": 47, "633 nm": 53, "650 nm": 53}, "permittivity_at_633_nm": {"ε1": 4.5, "ε2": 23}, "dip_in_reflectance": {"wavelength_nm": 480, "reflectance_percent": 44}, "interband_ε2": {"0.5 eV": 40, "0.75 eV": 37, "1 eV": 31, "1.25 eV": 26, "1.5 eV": 23, "2 eV": 22, "3 eV": 18, "5 eV": 11}, "colour_CIELAB": {"L*": 75, "a*": 4, "b*": 3, "C*": 5}, "sunlight_absorbed_by_an_opaque_piece_percent": 47, "daylight_through_a_10_nm_film_percent": 25, "width_of_hyperbolic_range_eV": 0.0, "absorption_of_a_small_sphere_in_water_um2_per_um3": {"400 to 700 nm": 11, "700 to 1350 nm": 4.3}, "mean_interband_ε2_from_800_to_2500_nm": 31}, "ground_state": {"method": "r²SCAN", "program": "dft", "energy_above_hull_meV_per_atom": 55, "magnetic_order": "none"}, "notes_on_the_results": {"notes": ["The free electrons' plasma energy is 3.12 eV (3.9 along a, 1.4 along b and 3.5 along c). The plasmon is given for light polarised along a, where the crystal conducts best. That polarisation's ε₁ first rises through zero at 1.02 eV, but with an ε₂ of 30 that is too damped to count as a plasmon. The lowest zero that is sharp, or has little loss, is the plasmon at 19.81 eV.", "Up to 8 eV, the mean ε₂ of the transitions between bands has a local peak of 20 at 3.6 eV. For light polarised along a, the ε₂ of the transitions between bands is already over 1 at 0.3 eV, the lowest energy that is looked at, so no onset is given. A clear window, in which it stays under 1 just above the plasmon, is looked for only where the plasmon lies under 5 eV.", "The absorption of a small sphere of it in water has no strong, clear peak between 0.5 and 5 eV, but rises to 47 μm² per μm³ by 5 eV. The sphere's plasmon needs ε₁ near −3.5 and a small ε₂.", "From 5.48 eV to 6.20 eV, ε₁ is negative for one polarisation and positive for another, and that is the widest of several such stretches. But to count as hyperbolic it has to be larger in size than ε₂ in both, and no such range is 0.05 eV wide. Within that stretch it comes nearest at 6.00 eV, where ε is −1.0 + 8.5i along a, 0.98 + 9.4i along b and −0.17 + 8.5i along c.", "The remaining notes are on the crystal's structure and ground state.", "Started from a learned potential's guess instead, DFT relaxes the crystal into another form, with space group P4/mmm and 14.10 Å³ per atom, which is 24 meV per atom lower, and which the energy above the hull doesn't count."]}, "run_times": {"this_property": ["r²SCAN single point with independent-particle optics (16 atoms, 280 k-points, 140-point k-mesh for the optics, 240 bands, k·p interpolation between the k-points): 6.5 min on 4 vCPUs (Intel Xeon)."]}}